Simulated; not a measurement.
{"formula": "GaAl3P4", "space_group": "P-43m", "property": "a dopant's or impurity's charge states, levels and formation energy", "of": {"defect": "Te on P's site"}, "series": ["Guests on P's site in GaAl3P4 (P-43m)", "Te on P's site in different crystals"], "results": {"r²SCAN": {"method": {"name": "r²SCAN supercell at one k-point, searched from several starting structures in PBEsol, corrected for its size, and set against HSE06's band edges, with the energies of the states that are stable or nearly so from a larger supercell of 96 atoms", "program": "VASP 6.6.1 for the supercells and the alignment of the band edges, and our DFT code for the host's permittivities, gap in HSE06 and competing phases, with our own scripts for the search, the relaxations and the size correction", "known_error": "As it's run here, 16 levels of single donors were 0.12 eV from measured ones on average, or 39% of their mean depth. It gave no value for 4 more, which may be the harder ones. The tests of the method as it's run here weren't blind: the calculation, and our rules for which values count, were refined after results on those cases had been seen, though nothing was fitted to them. With earlier builds and no larger supercell, a blind test missed our pass mark on 20 donors, whose depths were 0.15 eV from measured ones on average (75% of the mean depth). Formation energies were checked only for 8 interstitial 3d metals in Si, and were 0.43 eV (16%) from measured ones on average, and mostly too low.", "formation_energies": "They are VASP's, all raised by 0.01 eV, which is our DFT code's difference from it on single points at a charge of +1, each with its own elements. That is because VASP's PAW files here are lighter."}, "values": {"host_band_gap_in_HSE06_eV": 2.31, "stable_charges": [1, 0], "further_charges_may_be_stable": true, "transition_levels": [{"charges": "+1/0", "rests_on": "a hydrogen-like model with r²SCAN's band mass", "above_valence_band_eV": 2.16, "below_conduction_band_eV": 0.15, "kind": "shallow donor"}], "formation_energy_with_fermi_level_at_valence_band_top_eV": {"+1": -0.62, "0": 1.54}, "formation_energy_with_fermi_level_in_mid_gap_eV": 0.53, "growth_for_these_energies": {"favours_the_defect": "most", "chemical_potentials_from_elements_at_0_K_eV": {"Te": -0.24, "P": -0.4}, "in_equilibrium_with": ["solid GaTe from the Materials Project", "solid GaP from the Materials Project"]}}, "bader_charges": {"method": "Bader's partition of r²SCAN's density in our DFT code, on VASP's structures and spins, in units of e. They are usually much smaller than formal charges.", "by_the_cell's_charge": {"+1": {"guest": -1.26, "atom_that_it_replaces": -1.89, "nearest_neighbours": [{"element": "Ga", "count": 1, "mean_charge": 0.89, "in_the_perfect_crystal": 0.93}, {"element": "Al", "count": 3, "mean_charge": 2.19, "in_the_perfect_crystal": 2.21}]}}}, "second_code": {"method": "Our DFT code repeated the stable states in r²SCAN as single points on VASP's structures and spins, with its own PAW files and its own energies of the elements. It then searched each for a lower electronic state, with the spin free and the atoms held. The structures, the band edges, any change in a larger supercell and any hydrogen-like estimate are taken from the first calculation, so those aren't checked.", "formation_energy_from_the_elements_in_mid_gap": {"VASP_eV": 0.68, "dft_eV": 0.69, "difference_as_percent": 1.6}, "search_by_charge": {"+1": "It found no state more than 0.05 eV lower."}}}, "HSE06": {"method": {"name": "HSE06 supercell at one k-point, with the atoms relaxed from where r²SCAN left them after a search in PBEsol, and corrected for its size, with r²SCAN's changes of energy in a larger supercell of 96 atoms", "program": "Our DFT code, after the semilocal runs in VASP 6.6.1, with our own scripts for the search, the relaxations and the size correction", "known_error": "As it's run here, 19 levels of single donors were 0.10 eV from measured ones on average, or 32% of their mean depth. It gave no value for 1 more, which may be the harder ones. The tests of the method as it's run here weren't blind: the calculation, and our rules for which values count, were refined after results on those cases had been seen, though nothing was fitted to them. With an earlier build of VASP, no larger supercell and the atoms held, a blind test missed our pass mark on 20 donors, whose depths were 0.13 eV from measured ones on average (59% of the mean depth)."}, "values": {"host_band_gap_eV": 2.31, "stable_charges": [1, 0], "further_charges_may_be_stable": true, "transition_levels": [{"charges": "+1/0", "rests_on": "a hydrogen-like model with r²SCAN's band mass", "above_valence_band_eV": 2.16, "below_conduction_band_eV": 0.15, "kind": "shallow donor"}]}}, "DD-RSH-CAM": {"method": {"name": "DD-RSH-CAM supercell at one k-point, with the atoms relaxed from where r²SCAN left them after a search in PBEsol, and corrected for its size, with r²SCAN's changes of energy in a larger supercell of 96 atoms", "program": "Our DFT code, after the semilocal runs in VASP 6.6.1, with our own scripts for the search, the relaxations and the size correction", "known_error": "As it's run here, 20 levels of single donors were 0.15 eV from measured ones on average, or 50% of their mean depth, and mostly too deep. The tests of the method as it's run here weren't blind: the calculation, and our rules for which values count, were refined after results on those cases had been seen, though nothing was fitted to them. With an earlier build of VASP, no larger supercell and the atoms held, a blind test missed our pass mark on 17 donors, whose depths were 0.19 eV from measured ones on average (79% of the mean depth)."}, "values": {"host_band_gap_eV": 2.46, "stable_charges": [1, 0], "further_charges_may_be_stable": true, "transition_levels": [{"charges": "+1/0", "rests_on": "a hydrogen-like model with r²SCAN's band mass", "above_valence_band_eV": 2.31, "below_conduction_band_eV": 0.15, "kind": "shallow donor"}]}}}, "agreement": "The functionals r²SCAN, HSE06 and DD-RSH-CAM agree that this defect can turn positive (a donor level), and that it is stable at a charge of +1 and 0. A level counts here however deep it is, and needn't dope the crystal. Further charges may be stable in each. The one level that can be compared is (+1/0): r²SCAN, HSE06 and DD-RSH-CAM make it shallow by the same hydrogen-like model, and differ by under 1% of the gap. These results aren't independent: the hybrids start from r²SCAN's structures and spins, or from each other's, and try no other charge, and r²SCAN takes HSE06's band edges.", "formation_energy_from_the_elements_in_mid_gap": {"about": "The guest comes from its element at 0 K, and any atom that it replaces returns to its own, so no compound limits their chemical potentials. The Fermi level is in the middle of HSE06's gap, and each method has its own lowest charge there. The elements have r²SCAN's structures and magnetic orders in each method, but for weak moments and moves worth under 0.05 eV, and any change that r²SCAN found in a larger supercell is added in each. Unless it's noted otherwise, the r²SCAN and rev-vdW-DF2 values are VASP's, shifted by our DFT code's difference from it on single points in r²SCAN. The HSE06 value comes from the same code and supercells as its levels, with no dispersion forces. The rev-vdW-DF2 value comes from single points in VASP on r²SCAN's structures and spins, at each charge within 0.5 eV of the lowest in r²SCAN. HSE06's and rev-vdW-DF2's formation energies haven't been checked against measurements.", "r²SCAN": {"program": "VASP, shifted towards our DFT code", "charge": 1, "energy_eV": 0.69}, "HSE06": {"program": "our DFT code", "charge": 1, "energy_eV": 0.62, "by_charge_with_fermi_level_at_valence_band_top_eV": {"+1": -0.54}}, "rev-vdW-DF2": {"program": "VASP, shifted towards our DFT code", "charge": 1, "energy_eV": 0.8}, "agreement": {"on_the_sign": "they agree", "spread_eV": 0.18, "spread_as_percent_of_the_mean_size": 26}}, "explaining_quantities": {"about": "These are for the first supercell, and the charges that came out stable, except those whose energy is only an estimate. Each functional relaxes from the last one's structure, and stops once it's predicted to gain under 8 meV more (16 in r²SCAN, after its first step), so distances may be a few hundredths of an Å off its own minimum, or still the last one's. One k-point can split bonds that should be equal, by as much as 6% for a soft centre in a narrow gap, and so a splitting of that size doesn't show a real distortion. A guest's move off its site may be false too. Orbitals are Kohn–Sham ones at the supercell's one k-point, which misses the band edges, and count from that functional's own valence-band top with no correction for the cell's charge, so they aren't transition levels. The nearest atoms needn't all be bonded.", "host_band_edges_on_r²SCAN's_structure_with_the_mean_potentials_aligned": {"r²SCAN": {"valence_band_top_eV": 0.0, "conduction_band_bottom_eV": 1.94}, "HSE06": {"valence_band_top_eV": -0.29, "conduction_band_bottom_eV": 2.02}}, "host_static_permittivity_in_r²SCAN_principal_values": [10.0, 10.0, 10.0], "r²SCAN": {"moments_and_shares": "within VASP's atomic spheres", "nearest_atoms_of_the_replaced_atom_Å": {"Al": [2.37, 2.37, 2.37], "Ga": [2.37]}, "by_charge": {"+1": {"no_atom_moved_in_this_functional": true, "nearest_atoms_Å": {"Al": [2.64, 2.64, 2.64], "Ga": [2.65]}, "guest_off_its_site_Å": 0.01, "largest_move_of_a_host_atom_Å": 0.29, "the_cell's_moment_μB": 0, "highest_filled_orbital": {"eV": -0.57, "percent_on_the_guest": 4}, "lowest_empty_orbital": {"eV": 2.21, "percent_on_the_guest": 3}}}}, "HSE06": {"moments_and_shares": "Hirshfeld's and Voronoi's, in our DFT code", "nearest_atoms_of_the_replaced_atom_Å": {"Al": [2.37, 2.37, 2.37], "Ga": [2.37]}, "by_charge": {"+1": {"no_atom_moved_in_this_functional": true, "nearest_atoms_Å": {"Al": [2.64, 2.64, 2.64], "Ga": [2.65]}, "guest_off_its_site_Å": 0.01, "largest_move_of_a_host_atom_Å": 0.29, "the_cell's_moment_μB": 0, "highest_filled_orbital": {"eV": -0.61, "percent_on_the_guest": 4}, "lowest_empty_orbital": {"eV": 2.6, "percent_on_the_guest": 2}}}}, "DD-RSH-CAM": {"moments_and_shares": "Hirshfeld's and Voronoi's, in our DFT code", "nearest_atoms_of_the_replaced_atom_Å": {"Al": [2.37, 2.37, 2.37], "Ga": [2.38]}, "by_charge": {"+1": {"no_atom_moved_in_this_functional": true, "nearest_atoms_Å": {"Al": [2.64, 2.64, 2.64], "Ga": [2.66]}, "guest_off_its_site_Å": 0.01, "largest_move_of_a_host_atom_Å": 0.29, "the_cell's_moment_μB": 0, "highest_filled_orbital": {"eV": -0.61, "percent_on_the_guest": 4}, "lowest_empty_orbital": {"eV": 2.77, "percent_on_the_guest": 2}}}}}, "structure": {"host": {"relaxed_in": "r²SCAN", "relaxed_by": "our DFT code", "cell": {"a": 5.473}, "sites": [["Ga", "1a", 0, 0, 0], ["Al", "3c", 0, 0.5, 0.5], ["P", "4e", 0.2502, 0.2502, 0.2502]], "starting_structure": "an ordered model of a disordered alloy, made by putting other elements into a structure from the Materials Project or the Crystallography Open Database and relaxing it with the learned potential PET-OMat"}, "defect_in_r²SCAN": {"supercell_vectors_Å": [[-5.473, -5.473, 5.473], [-5.473, 5.473, 5.473], [-5.473, 0.0, -10.945]], "the_16_nearest_atoms_from_the_guest_by_charge_Å": {"+1": [["Al", -1.52, 1.53, 1.53], ["Al", 1.53, 1.53, -1.52], ["Al", 1.53, -1.52, 1.53], ["Ga", -1.53, -1.53, -1.53], ["P", 2.77, -0.01, -2.76], ["P", -2.77, -0.01, 2.77], ["P", -2.77, 2.77, -0.01], ["P", -0.01, 2.77, -2.77], ["P", -2.77, -2.77, 0.02], ["P", -2.77, 0.02, -2.77], ["P", 0.02, -2.77, -2.77], ["P", 0.02, 2.77, 2.77], ["P", -0.01, -2.77, 2.78], ["P", 2.78, -2.77, -0.01], ["P", 2.77, 2.77, 0.02], ["P", 2.78, 0.02, 2.78]]}}}, "notes": {"on all the methods": ["Charges from +1 to −1 were calculated, in a supercell of 48 atoms whose images lie 9.5 Å apart. There, at one mean-value k-point, away from Γ, VASP relaxed 14 defect structures with PBEsol, and then, with r²SCAN, the best at each charge that the defect held. A relaxation stops, often at its first step in the second functional, once it is predicted to gain under 4 meV more in the first or 8 meV in the second (16 after its first step), and that gain is counted. One that runs out of steps may have up to 50 meV left. The size correction (after Kumagai and Oba) uses a static permittivity of 10.0. Of the structures in PBEsol, 4 began from random distortions, at a charge of +1. Where PBEsol left other forms near the best there, the lowest few were relaxed in r²SCAN too. That stage found no clearly lower state that is counted.", "At a charge of −1 the extra electrons spread widely from each of the search's usual starting structures that settled in PBEsol, whose conduction band lies too low. So four distorted starting structures were relaxed again at a k-point where that band lies 0.55 eV higher. The lowest structure that kept those electrons localised gave no such state back at the usual k-point, with its atoms held. A DX centre isn't ruled out.", "Only the nearest neighbours are listed, so longer bonds may be left out.", "Every value leaves out spin–orbit coupling, which in r²SCAN narrows the host's gap by 0.02 eV (1%).", "The host was relaxed with its symmetry kept. On a coarser k-mesh that both codes took, VASP's gap with the supercell's PAW files differs from our DFT code's in HSE06 by +0.003 eV (+0.1%), and in DD-RSH-CAM by +0.009 eV (+0.4%).", "DD-RSH-CAM's share of exact exchange comes from the electronic permittivity in r²SCAN, and wasn't made self-consistent. Fitted to the screening in the random-phase approximation on r²SCAN's bands, its inverse range is 1.24 Å⁻¹.", "The search can still miss a lower structure. In 91 settled defects of a random sample, twelve further random starting structures at each charge that they held lowered the least energy at some Fermi level by over 0.1 eV in 11, in r²SCAN's first supercell. The median of those falls was 0.4 eV (17% of the gap), and the largest 1.9 eV. Counting unstable charges too, 27 of 424 states fell by over 0.1 eV. This record's values include no such further random structures.", "To scale any error here, 0.1 eV is 4.3% of this crystal's gap in HSE06. The tests and other runs of ours that the methods' notes cite mostly used earlier builds of the programs."], "on r²SCAN": ["Aligned by the mean electrostatic potential, HSE06's valence-band top lies 0.29 eV below r²SCAN's, and its conduction-band bottom 0.08 eV above r²SCAN's, whose gap is 1.94 eV with the supercell's settings. Unless it is said below, a deep level stays put while those edges move, so its depth changes by that edge's shift.", "With r²SCAN, VASP also relaxed the states that are stable or nearly so in a larger supercell, of 96 atoms whose images lie 13.4 Å apart, and corrected them likewise. That changed their energies by −0.02 eV at +1. The results include those changes, while the structures are the first cell's. Any other charge takes the change of the nearest one that was repeated. Counting from the valence-band top, the first cell alone gave (+1/0) shallow, about 0.15 eV from the conduction-band bottom by a hydrogen-like model.", "The level (+1/0) is shallow: no deeper state of its electron was found by a search that began in PBEsol, and a hydrogen-like model with a calculated band mass of 1.1 free-electron masses binds it by roughly 0.15 eV.", "At a charge of +1, it has 3 Al at 2.64 Å and 1 Ga at 2.65 Å, where P had 1 Ga at 2.37 Å and 3 Al at 2.37 Å.", "These energies put the crystal 3 meV per atom above its competing phases of other formulas, which is within the functional's error, so it is taken as level with them, which narrows the chemical potentials' range or fixes them.", "With the Fermi level less than 0.62 eV above the valence-band top its energy is below zero, so it would form until it had pushed the Fermi level back.", "The chemical potentials rest on energies at 0 K in r²SCAN, by our DFT code, of the elements, the host and any competing phases, each relaxed within its symmetry and searched for lower magnetic states in small cells. Those phases were picked from lists of known and predicted crystals by earlier calculations and learned potentials' estimates, so one may have been missed. Unmeasured cells that seem to be only the host with a little of the guest weren't counted.", "The formation energy depends only on the difference between the two chemical potentials, and other pairs may give the same."], "on HSE06": ["Our DFT code then relaxed the perfect cell and two of the defect's structures in HSE06, on the same lattice. The perfect cell's atoms hardly moved. The valence-band top and the gap of 2.31 eV are HSE06's by our DFT code for the crystal's own cell, whose atoms were relaxed likewise, but on a k-mesh and with its symmetry kept. That hardly changed the gap.", "At each structure's end our DFT code searched for a lower electronic state, with the net spin free. The atoms were held in that search, so it can miss a state that is lower only once they have moved. For the states that count it found none more than 0.03 eV lower.", "With r²SCAN, VASP also relaxed the states that are stable or nearly so in a larger supercell, of 96 atoms whose images lie 13.4 Å apart, and corrected them likewise. That changed their energies by −0.02 eV at +1. HSE06 wasn't run in that cell, and its energies at those charges are given the same changes. Any other charge takes the change of the nearest one that was repeated.", "As the Fermi level rises through the gap, the defect's charge goes from +1 to 0. (+1/0) is shallow: no deeper state of its electron was found, and a hydrogen-like model with a calculated band mass of 1.1 free-electron masses binds it by roughly 0.15 eV. No negative state was found to be stable in the gap.", "Counting from the valence-band top, the study from r²SCAN's energies, in the same gap, has (+1/0) shallow, about 0.15 eV from the conduction-band bottom by a hydrogen-like model.", "At a charge of +1, it has 3 Al at 2.64 Å and 1 Ga at 2.65 Å, where P had 1 Ga at 2.37 Å and 3 Al at 2.37 Å.", "In HSE06 some of the charge is in a band at a charge of 0, so that state is left out.", "The defect's own relaxation in HSE06 gained 0.00 eV at +1.", "These further numbers aren't settled. A state at a charge of 0 isn't counted, since some of the charge is in a band. If it is counted, then by HSE06's own states, at +1 and 0, (+1/0) lies 0.01 eV inside the conduction band. The energy of so spread an electron depends on the cell. At its one k-point, the perfect crystal's lowest empty level lies 0.44 eV above the conduction-band bottom, and the electron gains up to 0.13 eV by exchange with itself.", "A shallow level's depth isn't the hybrid's own, since the model takes the mass and permittivity that the study in r²SCAN used."], "on DD-RSH-CAM": ["Our DFT code then relaxed the perfect cell and two of the defect's structures in DD-RSH-CAM, on the same lattice. The perfect cell's atoms moved by up to 0.01 Å, which gained 0.01 eV, and the defect's structures were given the same moves beforehand. The valence-band top and the gap of 2.46 eV are DD-RSH-CAM's by our DFT code for the crystal's own cell, whose atoms were relaxed likewise, but on a k-mesh and with its symmetry kept. That widened the gap by 0.01 eV. DD-RSH-CAM's share of exact exchange falls from 100% at short range to 13% at long range, which is the inverse of the crystal's electronic permittivity, and is half way between at 0.4 Å.", "At each structure's end our DFT code searched for a lower electronic state, with the net spin free. The atoms were held in that search, so it can miss a state that is lower only once they have moved. For the states that count it found none more than 0.03 eV lower.", "With r²SCAN, VASP also relaxed the states that are stable or nearly so in a larger supercell, of 96 atoms whose images lie 13.4 Å apart, and corrected them likewise. That changed their energies by −0.02 eV at +1. DD-RSH-CAM wasn't run in that cell, and its energies at those charges are given the same changes. Any other charge takes the change of the nearest one that was repeated.", "As the Fermi level rises through the gap, the defect's charge goes from +1 to 0. (+1/0) is shallow: no deeper state of its electron was found, and a hydrogen-like model with a calculated band mass of 1.1 free-electron masses binds it by roughly 0.15 eV. No negative state was found to be stable in the gap.", "Counting from the valence-band top, the study from r²SCAN's energies, in HSE06's gap of 2.3 eV, has (+1/0) shallow, about 0.15 eV from the conduction-band bottom by a hydrogen-like model.", "At a charge of +1, it has 3 Al at 2.64 Å and 1 Ga at 2.66 Å, where P had 3 Al at 2.37 Å and 1 Ga at 2.38 Å.", "In DD-RSH-CAM some of the charge is in a band at a charge of 0, so that state is left out.", "The defect's own relaxation in DD-RSH-CAM gained 0.00 eV at +1.", "These further numbers aren't settled. A state at a charge of 0 isn't counted, since some of the charge is in a band. If it is counted, then by DD-RSH-CAM's own states, at +1 and 0, (+1/0) lies 0.08 eV below the conduction-band bottom. The energy of so spread an electron depends on the cell. At its one k-point, the perfect crystal's lowest empty level lies 0.46 eV above the conduction-band bottom, and the electron gains up to 0.24 eV by exchange with itself.", "A shallow level's depth isn't the hybrid's own, since the model takes the mass and permittivity that the study in r²SCAN used."]}, "run_times": ["HSE06 single point, with a search for lower states, in our DFT code (48 atoms): 61 s on 8 vCPUs (AMD EPYC).", "HSE06 relaxation, with a search for lower states, in our DFT code, 3 runs (48 atoms): 26 to 226 s each on 8 vCPUs (AMD EPYC, Intel Xeon).", "HSE06 band edges of the host in our DFT code (8 atoms): 6 s on 16 vCPUs (AMD EPYC).", "HSE06 relaxation of the host's own cell in our DFT code (8 atoms): 13 s on 8 vCPUs (AMD EPYC).", "HSE06 band edges of the host in our DFT code (8 atoms): 11 s on 8 vCPUs (AMD EPYC).", "DD-RSH-CAM single point, with a search for lower states, in our DFT code (48 atoms): 70 s on 8 vCPUs (AMD EPYC).", "DD-RSH-CAM relaxation, with a search for lower states, in our DFT code, 3 runs (48 atoms): 40 to 247 s each on 8 vCPUs (AMD EPYC, Intel Xeon).", "DD-RSH-CAM band edges of the host in our DFT code (8 atoms): 5 s on 16 vCPUs (AMD EPYC).", "DD-RSH-CAM relaxation of the host's own cell in our DFT code (8 atoms): 17 s on 8 vCPUs (AMD EPYC).", "DD-RSH-CAM band edges of the host in our DFT code (8 atoms): 25 s on 8 vCPUs (Intel Xeon).", "HSE06 single point of a reference in our DFT code, 2 runs (3 to 4 atoms): 9 to 22 s each on 8 vCPUs (AMD EPYC).", "r²SCAN single point, with a search for lower states, in our DFT code, 2 runs (48 atoms): 25 to 26 s each on 8 vCPUs (AMD EPYC).", "r²SCAN single point of a reference in our DFT code, 2 runs (3 to 4 atoms): 3 to 5 s each on 8 vCPUs (AMD EPYC)."]}